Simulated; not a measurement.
{"formula": "SiBiP", "space_group": "Pc", "property": "electric field gradients and quadrupole couplings", "method": {"name": "r²SCAN+rVV10", "program": "dft", "known_error": "In our tests on 74 crystals, 83 quadrupole couplings of various elements lay typically 10% from the measured ones, and within 25% four times in five, though small ones can be far off."}, "notes": ["The gradients are for atoms at rest. Vzz is the tensor's principal value of largest size. A coupling is the size of eQVzz/h, for the isotope's tabulated quadrupole moment Q (Stone, IAEA, INDC(NDS)-0833, 2021, and for Bi arXiv:2503.19488). The gradients are calculated with harder PAW data than usual, which can change the gradients at elements other than Bi by about a tenth.", "Spin–orbit coupling is left out, which can move the gradients at and beside Bi. In our tests it moved some heavy elements' by next to nothing, and Bi's in Bi₂Se₃ by over half."], "caution": "Some of these results are doubtful; see the notes after them.", "structure": {"cell": {"a": 7.135, "b": 3.454, "c": 6.045, "beta": 89.67}, "sites": [["Si", "2a", 0, 0.2374, 0], ["Bi", "2a", 0.3803, 0.1828, -0.0052], ["P", "2a", 0.8552, 0.2615, 0.6688]], "relaxed_in": "r²SCAN+rVV10", "starting_structure": "a calculated one from the Alexandria database"}, "values": {"sites": {"Si": {"Vzz_1e21_V_per_m2": -0.52, "asymmetry": 0.63}, "Bi": {"Vzz_1e21_V_per_m2": -30.3, "asymmetry": 0.08, "Vzz_axis": "towards a neighbouring Si", "isotope": "209Bi", "quadrupole_coupling_size_MHz": 309, "highest_NQR_line_MHz": 51.4}, "P": {"Vzz_1e21_V_per_m2": -4.21, "asymmetry": 0.09}}}, "ground_state": {"method": "r²SCAN+rVV10", "program": "dft", "energy_above_hull_meV_per_atom": 38, "magnetic_order": "none"}, "notes_on_the_results": {"notes": ["Among the atoms of Bi, Vzz lies along 2 different directions.", "By Löwdin's projections, Bi's p orbital along the axis of Vzz holds 1.05 electrons, and the two across it 0.98 each on average. These counts move charge from anions to cations, so they compare only between sites with like neighbours, and to about 0.03 electron. In our tests an imbalance of under 0.2 electron followed the gradient poorly.", "At Si and P, a coarser mesh of k-points may change the gradient by up to a quarter, or by 0.04 × 10²¹ V/m² where it is small."]}, "run_times": {"this_property": ["r²SCAN+rVV10 single point with electric field gradients, 2 runs (6 atoms, 800 eV cutoff): 45 s (1,248 k-points) and 79 s (2,592 k-points) on 16 vCPUs (Intel Xeon).", "r²SCAN+rVV10 single point (6 atoms, 560 k-points): 10 s on 16 vCPUs (AMD EPYC).", "Together these used 36 vCPU-minutes."]}}